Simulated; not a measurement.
{"formula": "Cs4GeSe4", "space_group": "P4_2/nmc", "property": "Bader charges", "method": {"name": "r²SCAN+rVV10, with Bader's analysis of the density", "program": "our DFT code", "known_error": "In our tests on over 100 crystals, our DFT code's and VASP's mean charges of an element differed by 0.01 e in the median, and by about 0.3 e at most, in perchlorates, where our DFT code's match a calculation with all the electrons."}, "notes": ["A Bader charge is not an oxidation state: in a salt it's usually smaller, and in an alloy it also counts how the atoms share the space.", "Our own script averages the atoms' charges, and gives any maximum of the density on a bond between two like atoms of a non-metal or metalloid to those atoms.", "The remaining notes are on the crystal's structure and ground state.", "The gap in r²SCAN+rVV10 is typically 20 to 30% too narrow, by our tests."], "caution": "The crystal's structure or ground state is in some doubt; see the notes after the results.", "values": {"mean_charges_e": {"Cs": 0.78, "Ge": 1.01, "Se": -1.04}, "mean_basin_volumes_Å3": {"Cs": 41.3, "Ge": 14.6, "Se": 44.2}}, "structure": {"origin_choice": 2, "cell": {"a": 9.894, "c": 7.351}, "sites": [["Cs", "8g", 0.25, 0.0291, 0.5898], ["Ge", "2a", 0.75, 0.25, 0.75], ["Se", "8g", 0.25, 0.5495, 0.0732]], "relaxed_in": "r²SCAN+rVV10", "starting_structure": "a calculated one from the Alexandria database"}, "ground_state": {"method": "r²SCAN+rVV10", "program": "our DFT code", "energy_above_hull_meV_per_atom": 16, "magnetic_order": "none"}, "notes_on_the_results": {"notes": ["The remaining notes are on the crystal's structure and ground state.", "The crystal lies 16 meV per atom above another structure of this formula, one built by analogy with a form of Cs₄SiSe₄, in space group P-43n."]}, "run_times": {"this_property": ["Our DFT code, r²SCAN+rVV10 single point with Bader charges (18 atoms, 54 k-points): 44 s on 4 vCPUs (Intel Xeon)."]}}